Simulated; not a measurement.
{"formula": "GaF2", "space_group": "C2/c", "property": "electronic permittivity and Born charges", "method": {"name": "HSE06 perturbation theory, with the ions held, on the structure from r²SCAN", "program": "dft", "known_error": "In our tests of HSE06 on 19 crystals without moments, the electronic permittivity was typically 2% from the measured one, and at worst 35% too low."}, "notes": ["The indices and the reflectance, at normal incidence, hold well below the gap and above the vibrations, and the polarisability is by Clausius and Mossotti's relation. A single permittivity is a mean over directions, and the single index and the reflectance follow from the mean electronic permittivity. The principal indices are listed lowest first, and the birefringence is their spread.", "Tensors have x along a and y in the plane of a and b, and a Born tensor is that of the atom at its site's listed position, with a row for each direction of the field. An element's sites are numbered in the structure's order.", "The structure's stability wasn't tested in HSE06.", "The remaining notes are on the crystal's structure and ground state.", "The gap of a halide in r²SCAN is typically 25 to 35% too narrow, by our tests."], "caution": "Some of these results are doubtful; see the notes after them.", "values": {"electronic_permittivity": 2.91, "refractive_index": 1.71, "principal_refractive_indices": [1.669, 1.72, 1.73], "birefringence": 0.06, "reflectance_below_the_gap": 0.068, "electronic_polarisability_Å3_per_formula_unit": 3.72, "electronic_permittivity_tensor": [[2.82, 0, -0.07], [0, 2.96, 0], [-0.07, 0, 2.96]], "born_charges_e": [{"site": "Ga1", "mean": 3.41, "tensor": [[3.64, 0.01, 0.05], [0.09, 3.29, -0.21], [-0.01, -0.01, 3.31]]}, {"site": "Ga2", "mean": 1.82, "tensor": [[1.77, 0, -0.05], [0, 2.12, 0], [-0.04, 0, 1.57]]}, {"site": "F1", "mean": -1.37, "tensor": [[-1.61, -0.39, -0.04], [-0.47, -1.44, -0.4], [-0.03, -0.47, -1.07]]}, {"site": "F2", "mean": -1.24, "tensor": [[-1.09, -0.12, 0.03], [-0.14, -1.27, 0.46], [0.05, 0.46, -1.36]]}]}, "structure": {"cell": {"a": 12.691, "b": 4.897, "c": 5.381, "beta": 106.69}, "sites": [["Ga", "4c", 0.25, 0.25, 0], ["Ga", "4e", 0, 0.2469, 0.25], ["F", "8f", 0.1085, 0.1079, 0.9306], ["F", "8f", 0.2063, 0.4526, 0.681]], "relaxed_in": "r²SCAN", "starting_structure": "a calculated one from the Alexandria database"}, "ground_state": {"method": "r²SCAN", "program": "dft", "energy_above_hull_meV_per_atom": 96, "magnetic_order": "none"}, "notes_on_the_results": {"notes": ["Those differ slightly, which adds to the error of any difference between the runs, and can by itself fail a check.", "The field's first k-mesh was too coarse, so HSE06's response is from a finer one."]}, "run_times": {"this_property": ["HSE06 single point (12 atoms, 15 k-points): 8 s on 16 vCPUs (Intel Xeon).", "HSE06 DFPT permittivity and Born charges with their ground state (12 atoms, 15 k-points): 2.5 min on 16 vCPUs (Intel Xeon).", "HSE06 DFPT permittivity and Born charges with their ground state (12 atoms, 60 k-points, further k-points of its own for the field's response): 2.0 min on 16 vCPUs (Intel Xeon).", "Together these used 73 vCPU-minutes."]}}